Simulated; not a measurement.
{"formula": "NaB(OH)4", "space_group": "P2_12_12_1", "property": "band gap under pressure", "method": {"name": "r²SCAN, from cells of slightly less and more volume with the shape and atoms relaxed, at 0 K", "program": "dft", "known_error": "In our tests of r²SCAN on nine mostly stiff crystals without moments, the gap's dE/d ln V was on average 1.0 eV from the measured one and its dE/dP 7 meV per GPa, though a soft crystal's error per GPa can be many times that."}, "notes": ["The remaining notes are on the crystal's structure and ground state.", "The gap in r²SCAN is typically 20 to 30% too narrow, by our tests."], "values": {"gap_slope_with_pressure_meV_per_GPa": 122, "gap_slope_with_log_volume_eV": -4.47, "least_direct_gap_slope_with_log_volume_eV": -4.65, "hydrostatic_bulk_modulus_GPa": 36.7}, "structure": {"cell": {"a": 5.328, "b": 6.484, "c": 9.432}, "sites": [["Na", "4a", 0.0433, 0.2206, 0.2286], ["H", "4a", 0.0053, 0.7311, 0.7836], ["H", "4a", 0.1578, 0.2174, 0.9377], ["H", "4a", 0.1799, 0.8985, 1.0018], ["H", "4a", 0.2166, 0.445, 0.5932], ["B", "4a", 0.0234, 0.5092, 0.9399], ["O", "4a", 0.1025, 0.7009, 0.8699], ["O", "4a", 0.1089, 0.5157, 0.0893], ["O", "4a", 0.1341, 0.3279, 0.8681], ["O", "4a", 0.2467, 0.0108, 0.0599]], "relaxed_in": "r²SCAN", "starting_structure": "a calculated one from the Open Quantum Materials Database"}, "ground_state": {"method": "r²SCAN", "program": "dft", "energy_above_hull_meV_per_atom": 0, "band_gap_eV": 5.94, "magnetic_order": "none"}, "notes_on_the_results": {"notes": ["With 2% less and more volume (steps of 0.02 in ln V), and the shape and atoms relaxed, the pressure changes by +0.77 and −0.70 GPa, which is a bulk modulus of 36.7 GPa. Each 1% of volume changes a by 0.51%, b by 0.35% and c by 0.14%.", "The r²SCAN gap changes by +90 meV when squeezed and by −88 meV when stretched, so dE/d ln V is −4.47 eV and dE/dP is 121.8 meV per GPa.", "The least direct gap changes by +94 meV when squeezed and by −92 meV when stretched, so its dE/d ln V is −4.65 eV and its dE/dP is 126.7 meV per GPa."]}, "run_times": {"this_property": ["r²SCAN relaxation in a fixed cell, 8 runs (40 atoms, 120 k-points): from 18 s (2 steps) to 39 s (6 steps) on 16 vCPUs (AMD EPYC), summing to 3.9 min.", "r²SCAN single point with band energies, 3 runs (40 atoms, 36 k-points, bands at 52 k-points): 12 to 14 s each on 16 vCPUs (AMD EPYC), summing to 40 s.", "Together these used 72 vCPU-minutes."]}}